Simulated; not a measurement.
{"film": "amorphous InGaZnO₄ (cooled at 270 K/ps)", "defect": "one H in an oxygen vacancy", "method": "Plane-wave PAW DFT in VASP 6.6.1, with the potentials In_d, Ga_d_GW, Zn, O and H, at 450 eV, in a periodic amorphous cell of about 72 metal atoms, made self-consistent at the one k-point (¼, ¼, ¼). Each run begins with a rough one in PBEsol, which in a charged cell gives a BRMIX warning, as it starts from neutral atoms. Every run is a single point at a structure that r²SCAN relaxed in our DFT code, in a cell that a learned potential had quenched. A defect's structure is a minimum from a search about one site. It needn't be the lowest there, nor its charge the stable one. The cell has one defect for about 100 O, and a uniform background cancels any charge. Its O are matched to the perfect film's by the least movement, which also names any vacant site, and a distance from the defect is from the nearest of that site and its H. r²SCAN and LAK are meta-GGAs, and HSE06 is a screened hybrid. A quadrupole coupling, as NMR sees it, is C_Q = eQV_zz/h, where V_zz is the largest principal value in size of the electric field gradient at the nucleus, with the atoms at rest and no spin. η is that tensor's asymmetry, from 0 to 1, and near 1 the sign of C_Q means little. Q is 2.85783 for ²H, −25.58 for ¹⁷O, 772 for ¹¹⁵In, 107 for ⁷¹Ga and 122 for ⁶⁷Zn, in mb (Pyykkö, Mol. Phys. 116, 1328, 2018), the last good to 8%. The cores are frozen, so their polarisation is left out. The atoms described are any H, any hydroxyl's O, the nearest metal to any H on metal and, where electrons are trapped, the nearby metal or pair of metals whose spheres gain most s electrons in r²SCAN. Beside an H, those must also match the metals that hold the electrons in our DFT code. If that leaves no O or no metal, the most changed one is added, which is that within 4 Å whose 1s level the defect moves most, up or down. In, Ga and Zn count as bonded to O within 2.65, 2.35 and 2.5 Å, and to H within 2.45, 2.2 and 2.25, and H to O within 1.3.", "film's_making": "The film is modelled by 8 cubic, periodic and stoichiometric cells of 168 atoms, with no surface and no hydrogen of their own. A learned potential cooled each from a melt, at 270 K/ps from 1,900 to 700 K, at no pressure. r²SCAN relaxed the cells to zero pressure, though a cube keeps a shear stress of about 1 GPa, and aged them: it put a vacancy (neutral, and +2) or a proton at each O, or a hydride beside each metal atom, relaxed, undid that and relaxed again, and kept any form that was over 0.04 eV lower with no O–O or metal–metal bond. A wider search can still find lower ones. A sputtered or ALD film isn't made so, and its structure may differ.", "known_errors": "Against PySCF's r²SCAN with all electrons in 11 small molecules, the gradients at In, Ga and Zn were on average 10 to 12% too small with the usual potentials, and 2 to 4% with semicore ones, which free the next s and p shells. With either they were about 4% too small at O, and 3% too large at H. In four cells of amorphous InGaZnO₄, semicore potentials raised In's by 10%, Ga's by 9% and Zn's by 4%. No value here is corrected for that. In five defects' cells with the usual potentials, a cutoff of 600 eV or four k-points moved an element's in r²SCAN by under 1% on average. No larger cell was tried, and no second code has repeated a film.", "lab_check": "Against seven measured couplings of Zn, Ga and O in crystalline oxides and hydroxides, r²SCAN's median miss was 20%, which misses our bar of 15%, LAK's 20% and HSE06's 18%. r²SCAN's were 20 to 26% too small at three Ga, 43% at the one Zn, and up to 17% too large at three O. With semicore potentials, which we tried afterwards, its median miss was 18%. We found none at In or H, or in a film.", "series": "Quadrupole couplings: single H atoms in oxygen vacancies in amorphous InGaZnO₄ (cooled at 270 K/ps)", "cell": {"name": "cell 1, site 146", "atoms_with_no_defect": "In24 Ga24 Zn24 O96", "side_Å": 13.06, "film's_density_g/cm³": 5.75}, "charge": "−1", "hydrogen_is": "H on metal", "metals_about_the_vacant_site_in_the_perfect_film": "InGaZn2", "atoms_within_4_Å_of_the_defect_or_described_below,_by_their_numbers_in_this_cell,_xyz_in_Å": "the vacant site: -0.21 -0.28 0.30; H 167: 0.00 0.00 0.00; Ga 33: 1.45 -0.79 -0.36; Zn 62: -0.35 1.92 0.27; In 4: -0.09 -0.29 2.50; O 91: 2.09 -0.03 1.36; O 86: -0.31 -2.21 1.91; Zn 54: -1.54 -2.57 0.54; O 77: 0.61 -1.88 -1.79; O 156: -2.15 1.75 -0.23; O 147: -0.30 1.79 2.39; O 131: 2.46 0.08 -1.68; O 99: 1.44 2.62 0.02; O 154: -3.01 -1.46 1.30; O 116: 2.23 -2.51 0.08; O 101: 0.06 1.10 -3.36; Zn 65: -1.08 -2.37 -2.53; O 111: -2.36 -2.84 -1.14; O 150: -1.96 -0.18 3.63; In 15: 3.15 1.92 0.92; Ga 25: 1.74 0.37 -3.43; Zn 68: 1.13 -3.32 2.36; Ga 38: -3.46 1.52 -1.62", "about_this_form": ["A wider search in r²SCAN has since found a lower form at this site and charge.", "In r²SCAN this form's highest filled level lies over the conduction edge or within 0.3 eV of it, so in a larger cell the band may take its electrons.", "Its H is bonded as at charge +1, and metals nearby trap the two further electrons. Except in Ga-rich films with no In, such forms nearly always lie over their site's form at +1 in HSE06, even with the Fermi level at the conduction edge."], "nuclei": [{"nucleus": "²H of atom 167", "is": "an H on metal", "neighbours_(and_how_many_O_each_metal_has)": "Ga at 1.68 Å (4 O), Zn at 1.97 Å (3 O); nearest O at 2.50 and 2.67 Å", "C_Q_MHz": {"r²SCAN": 0.05, "LAK": 0.052, "HSE06": 0.052}, "η": {"r²SCAN": 0.13, "LAK": 0.13, "HSE06": 0.15}}, {"nucleus": "¹⁷O of atom 91", "is": "the most changed O within 4 Å", "neighbours_(and_how_many_O_each_metal_has)": "Ga at 1.98 Å (6 O), Ga at 1.99 Å (4 O), In at 2.26 Å (5 O), In at 2.47 Å (5 O)", "from_the_defect_Å": 2.49, "in_the_perfect_film": "Ga at 1.93 Å (6 O), Ga at 1.95 Å (5 O), In at 2.18 Å (5 O)", "moved_from_there_Å": 0.2, "in_the_perfect_film_in_r²SCAN": {"C_Q_MHz": 4.32, "η": 0.65}, "C_Q_MHz": {"r²SCAN": 3.33, "LAK": 3.17, "HSE06": 3.47}, "η": {"r²SCAN": 0.68, "LAK": 0.71, "HSE06": 0.65}}, {"nucleus": "⁷¹Ga of atom 33", "is": "the nearest metal to an H on metal", "neighbours": "O at 1.88, 1.95, 1.99 and 1.99 Å; H at 1.68 Å; nearest metal Ga at 2.80 Å", "from_the_defect_Å": 1.68, "in_the_perfect_film": "O at 1.90, 1.90, 1.95, 1.95 and 2.03 Å; nearest metal Ga at 2.81 Å", "moved_from_there_Å": 0.07, "in_the_perfect_film_in_r²SCAN": {"C_Q_MHz": 8.1, "η": 0.89}, "C_Q_MHz": {"r²SCAN": -7.7, "LAK": -7.8, "HSE06": -7.9}, "η": {"r²SCAN": 0.95, "LAK": 0.95, "HSE06": 0.96}}, {"nucleus": "⁷¹Ga of atom 38", "is": "a metal with a share of the trapped electrons", "neighbours": "O at 1.91, 1.92 and 1.95 Å; nearest metal Ga at 2.54 Å", "from_the_defect_Å": 4.11, "in_the_perfect_film": "O at 1.83, 1.85, 1.85 and 1.85 Å; nearest metal Zn at 2.60 Å", "moved_from_there_Å": 0.57, "s_electrons_gained_in_r²SCAN": 0.12, "in_the_perfect_film_in_r²SCAN": {"C_Q_MHz": -15.0, "η": 0.58}, "C_Q_MHz": {"r²SCAN": -23.0, "LAK": -24.5, "HSE06": -25.0}, "η": {"r²SCAN": 0.26, "LAK": 0.24, "HSE06": 0.24}}], "other_atoms_within_4_Å": {"columns": "the atom (and its neighbours), its distance from the defect in Å, C_Q in MHz in the perfect film in r²SCAN, the same here in r²SCAN, LAK and HSE06, and η here in r²SCAN", "rows": ["Zn 62 (3 O and 1 H, was 4 O) 1.97 -20.0 -34.4 -34.7 -36.2 0.56", "In 4 (5 O) 2.20 -172 -332 -330 -353 0.45", "O 86 (InZn2, was In2Zn2) 2.52 1.71 3.90 3.59 4.07 0.51", "Zn 54 (4 O) 2.67 -21.4 -32.6 -32.7 -34.4 0.83", "O 77 (Ga2Zn) 2.67 4.77 4.78 4.54 4.92 0.16", "O 156 (GaZn2) 2.78 5.31 5.09 4.79 5.22 0.80", "O 147 (InZn3) 2.95 -1.35 1.24 1.23 1.29 0.23", "O 131 (Ga3) 2.98 4.86 4.98 4.61 5.23 0.36", "O 99 (In2Zn) 2.99 5.69 5.62 5.04 5.93 0.12", "O 154 (InGaZn) 3.21 -4.29 -4.01 -3.75 -4.22 0.89", "O 116 (InGa2, was InGa2Zn) 3.32 2.63 3.57 3.31 3.78 0.23", "O 101 (GaZn2) 3.53 4.81 4.99 4.61 5.16 0.74", "Zn 65 (4 O) 3.63 17.7 15.6 16.0 15.8 0.94", "O 111 (In2Zn2) 3.64 3.26 -2.55 -2.51 -2.63 0.79", "O 150 (InGaZn2) 3.77 -2.25 -2.49 -2.38 -2.63 0.44", "In 15 (5 O) 3.80 184 165 162 176 0.16", "Ga 25 (4 O) 3.87 -15.8 19.8 19.9 20.9 0.34", "Zn 68 (4 O, was 5 O) 3.92 24.7 27.7 28.3 28.3 0.46"]}, "run_times": ["r²SCAN ground state, with core levels and field gradients, in VASP, 2 runs (168 atoms): 532 to 793 s each on 16 vCPUs (AMD EPYC).", "LAK ground state, with core levels and field gradients, in VASP (168 atoms): 604 s on 16 vCPUs (AMD EPYC).", "HSE06 ground state, with core levels and field gradients, in VASP (168 atoms): 4,441 s on 16 vCPUs (AMD EPYC)."]}